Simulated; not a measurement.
{"formula": "Hf2Se3", "space_group": "R-3", "property": "relaxed structure and formation energy", "method": {"name": "r²SCAN", "program": "dft", "known_error": "On compounds other than oxides and halides in our tests, it missed measured formation enthalpies by 0.06 eV per atom and volumes by 1.6% on average. Its competing phases and elements may have used any of our builds. Put on one zero, their energies agreed within 0.13 meV per atom in nine of ten, but about one magnetic run in fifty ended in another state."}, "notes": ["A learned potential took the relaxation's first steps, and DFT finished it. No distortion of lower symmetry was looked for, except any that an order of spins or orbitals brings, so the crystal may be unstable against one.", "The values with spin–orbit coupling rest on a further run, with no atom moved. All the others leave it out.", "The hull is built from a list of measured and predicted phases of these elements, in the same method. Most of those were relaxed by a learned potential and then loosely by DFT, which in a few left the potential's cell as it was.", "In our tests the cohesive energies of 22 transition metals missed by 0.4 eV per atom on average, and a compound carries its elements' errors in proportion.", "The states at the Fermi level are averaged over about 0.1 eV.", "A label such as Hf1 counts that element's sites, in the structure's order.", "The formation energy is relative to hcp Hf and trigonal Se."], "caution": "Some of these results are doubtful; see the notes after them.", "values": {"formation_energy_eV_per_atom": -1.432, "energy_above_hull_meV_per_atom": 33, "cohesive_energy_eV_per_atom": 5.49, "band_gap_eV": 0.0, "states_at_fermi_level_per_eV_per_atom": 0.35, "unenhanced_sommerfeld_coefficient_mJ_per_K2_per_mol_of_atoms": 0.82, "density_g_per_cm3": 8.6, "volume_Å3_per_atom": 22.92, "magnetic_order": "none", "formation_energy_with_spin_orbit_eV_per_atom": -1.429, "band_gap_with_spin_orbit_eV": 0.0, "states_at_fermi_level_with_spin_orbit_per_eV_per_atom": 0.35, "dimensions_of_bonding": 3, "is_polar": false, "nearest_neighbours_Å": {"Hf–Se": 2.68}, "neighbours": {"Hf1": "6 Se at 2.68 Å and 2 Hf at 3.11 Å [HfSe₆ octahedron]", "Hf2": "6 Se at 2.68 Å [HfSe₆ octahedron]", "Hf3": "6 Se (3 at 2.71 and 3 at 2.72 Å) and 1 Hf at 3.11 Å [HfSe₆ octahedron, angles 87 to 93°]", "Se": "4 Hf (2 at 2.68, 1 at 2.71 and 1 at 2.72 Å)"}, "lowest_mixture_of_other_formulas": [{"formula": "HfSe2", "space_group": "P-3m1", "share_of_atoms": 0.6, "formation_energy_eV_per_atom": -1.554, "structure_is_from": "the Materials Project"}, {"formula": "HfSe", "space_group": "P-6m2", "share_of_atoms": 0.4, "formation_energy_eV_per_atom": -1.331, "structure_is_by_analogy": true}], "energy_above_that_mixture_meV_per_atom": 33}, "structure": {"cell": {"a": 6.486, "c": 18.875}, "sites": [["Hf", "3a", 0, 0, 0], ["Hf", "3b", 0, 0, 0.5], ["Hf", "6c", 0, 0, 0.1648], ["Se", "18f", 0.0011, 0.3409, 0.0809]], "relaxed_in": "r²SCAN", "before_relaxation": {"source": "a guess, made by putting other elements into another crystal's structure, and relaxing or resizing it with learned potentials", "space_group": "R-3", "cell": {"a": 6.44, "c": 19.205}, "sites": [["Hf", "3a", 0, 0, 0], ["Hf", "3b", 0, 0, 0.5], ["Hf", "6c", 0, 0, 0.1657], ["Se", "18f", 0.002, 0.3379, 0.082]]}}, "notes_on_the_results": {"notes": ["Through its 6 Se, Hf1 shares faces with 2 Hf, and corners with 12 Hf (Hf–Se–Hf 131 to 132°). Through its 6 Se, Hf2 shares edges with 6 Hf, and corners with 6 Hf (Hf–Se–Hf 132°). Through its 6 Se, Hf3 shares a face with 1 Hf, edges with 6 Hf, and corners with 3 Hf (Hf–Se–Hf 131°).", "Another structure of this formula, one from the Materials Project in space group Cc, lies 15 meV per atom below the crystal. That structure has a formation energy of −1.447 eV per atom and 22.6 Å³ per atom, and is listed with 20 atoms in its primitive cell. On its own mesh of k-points, that structure's gap is zero in r²SCAN.", "The relaxed crystal is itself among the listed phases, one built by analogy with a form of Hf₂Te₃.", "No lower state came from starting with parallel or opposed spins."]}, "run_times": {"relaxation_and_ground_state": ["The learned potential PET-MAD, first guess at the structure, which DFT may not use (10 atoms): 11 s on 4 vCPUs (AMD EPYC).", "r²SCAN single point, 2 runs (10 atoms): 13 s (50 k-points, spin-polarised) and 15 s (196 k-points, light settings) on 4 vCPUs (Intel Xeon).", "r²SCAN single point, 9 runs: from 5 s (10 atoms, 196 k-points, spin-polarised, light settings) to 27 s (20 atoms, 98 k-points, spin-polarised, light settings) on 16 vCPUs, summing to 1.7 min.", "r²SCAN relaxation (10 atoms, 196 k-points, 6 steps): 25 s on 16 vCPUs (Intel Xeon).", "r²SCAN single point with band energies (10 atoms, 6×6×6 k-mesh, bands at 172 k-points): 22 s on 16 vCPUs (Intel Xeon).", "r²SCAN single point with density of states (10 atoms, 98 k-points, 784-point k-mesh for the density of states): 12 s on 16 vCPUs (Intel Xeon).", "r²SCAN+SOC single point with density of states (10 atoms, 98 k-points, 784-point k-mesh for the density of states): 66 s on 16 vCPUs (Intel Xeon).", "Together these used 63 vCPU-minutes."]}}